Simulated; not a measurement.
{"material": "amorphous Nd₀.₆Ti₀.₄O₁.₇ on GaN", "family": "amorphous insulators on GaN and silicon carbide", "design": {"channel": "GaN", "host": "Nd", "guest": "Ti", "share": 0.4, "nitrogen": 0}, "what": "one cell of amorphous Nd₀.₆Ti₀.₄O₁.₇", "formula": "Nd22Ti15O63", "method": "Quenched from the melt with the learned potential PET-MAD, which also gave the vibrations, and relaxed with its cell in r²SCAN (our DFT code). The gap with vibrations is from one snapshot, so its difference from the gap at rest is noisy. A gap is at Γ. It passes over one filled level for every 20 anions, and up to as many empty ones that are spread over fewer than ten atoms. The optical permittivity is from r²SCAN in VASP.", "check_against_measurements": {"summary": "Barriers for holes were compared with 18 photoemission values from three groups, mostly of simple oxides on GaN. A change of insulator within one group's values was 0.63 eV off, against 1.03 eV for predicting no change, but among the metal oxides alone it was hardly better than predicting no change. Barriers for electrons failed the same check (1.6 eV off, no better than no change), and oxynitrides, the interface's own dipole and the other properties are unchecked.", "properties": {"barrier for holes": {"bar": "missed, with an error in a change of 0.63 eV, where 0.5 was allowed and predicting no change gives 1.03", "least_change_taken_as_resolved": "0.65 eV"}}, "failed": {"barrier for electrons": "an error in a change of 1.63 eV, against a bar of 0.50 and 1.60 for predicting no change"}}, "known_limit": "Against 12 measured cases on GaN and SiC, ten of this method's conduction edges were within about 0.8 eV, as often high as low. MgO's was about 3 eV too low, and that of an oxide of Al and Ti 1.5 eV too high. So a change in the barrier for electrons between insulators was no better than predicting none. Where our DFT code holds a lanthanide's 4f shell in the core, it uses pslibrary's PAW files with an added f projector. That projector was set by agreement with VASP, so a repeat in VASP isn't wholly independent.", "caveats": ["The learned potential treated Nd as La. DFT has Nd with its 4f shell in the core, so the edges leave out any 4f levels.", "By our own rule, a cell is partly crystallised if its cations' strongest Bragg peak is over half a perfect crystal's. Glassy ones have 0.15 to 0.4 of it, and some lie between.", "The hybrid's gaps of these glasses can miss those of real films by about 2 eV either way. Silica's is 9.9 eV against a measured 8.9 (Afanas'ev and Stesmans, 2000), and MgO's barriers on GaN are 2.3 eV for holes and 0.1 for electrons, against a measured 1.2 and 2.8 (Supardan and colleagues, 2019)."], "quench_ps": 14.1, "partly_crystallised": false, "density_g_cm3": 5.387, "optical_permittivity_zz": 3.994, "gap_ev": {"r2scan": 3.901, "hse06": 5.122, "dielectric_dependent_pbe0": 5.893, "dielectric_dependent_pbe0_with_vibrations": 5.477}, "cations": {"Nd": {"anions_around": 6.773, "median_bond_angstrom": 2.438}, "Ti": {"anions_around": 4.8, "median_bond_angstrom": 1.852}}, "largest_force_left_ev_angstrom": 0.04, "structure_from_learned_potential": {"lattice_angstrom": [[11.662, 0.0, 0.0], [0.0, 11.662, 0.0], [0.0, 0.0, 11.662]], "sites_fractional": [["O", 0.4403, 0.3347, 0.3811], ["Nd", 0.4164, 0.685, 0.4734], ["Nd", 0.4442, 0.3686, 0.5992], ["Nd", 0.5792, 0.9424, 0.1662], ["O", 0.203, 0.9635, 0.9509], ["O", 0.0956, 0.6329, 0.4518], ["O", 0.3286, 0.3373, 0.9525], ["Nd", 0.1658, 0.5255, 0.6232], ["Nd", 0.994, 0.04, 0.8716], ["Ti", 0.0766, 0.6382, 0.0791], ["O", 0.2486, 0.9834, 0.199], ["O", 0.0171, 0.6045, 0.2382], ["Nd", 0.2459, 0.9479, 0.4032], ["Ti", 0.1382, 0.2426, 0.7229], ["O", 0.7764, 0.9034, 0.1192], ["O", 0.4856, 0.135, 0.2179], ["O", 0.6002, 0.6429, 0.4276], ["O", 0.3929, 0.7536, 0.8717], ["Nd", 0.7131, 0.5942, 0.5782], ["O", 0.0635, 0.6813, 0.6896], ["Ti", 0.4666, 0.3918, 0.9881], ["Nd", 0.9693, 0.7787, 0.5388], ["O", 0.9098, 0.4385, 0.9313], ["O", 0.5392, 0.7599, 0.1054], ["O", 0.1155, 0.0986, 0.4311], ["Ti", 0.0136, 0.0592, 0.5373], ["O", 0.5065, 0.9861, 0.9431], ["Ti", 0.9554, 0.5049, 0.4166], ["O", 0.8582, 0.1031, 0.2595], ["Nd", 0.9308, 0.6666, 0.8427], ["O", 0.3278, 0.4967, 0.5019], ["O", 0.887, 0.9605, 0.4966], ["Ti", 0.7407, 0.8617, 0.7598], ["O", 0.4802, 0.3782, 0.1391], ["O", 0.1084, 0.926, 0.5828], ["O", 0.4096, 0.8808, 0.4941], ["O", 0.7646, 0.2874, 0.7657], ["Nd", 0.1287, 0.3885, 0.9673], ["O", 0.2466, 0.2524, 0.2759], ["O", 0.8594, 0.6459, 0.4163], ["O", 0.5861, 0.8823, 0.7218], ["Ti", 0.3843, 0.2035, 0.3245], ["Ti", 0.7871, 0.0449, 0.4018], ["O", 0.7417, 0.7854, 0.8909], ["O", 0.911, 0.172, 0.4679], ["O", 0.0256, 0.331, 0.1275], ["Nd", 0.3594, 0.6765, 0.1138], ["O", 0.6837, 0.3098, 0.2142], ["O", 0.8001, 0.003, 0.7746], ["Nd", 0.6751, 0.1331, 0.8723], ["O", 0.5202, 0.5889, 0.6717], ["O", 0.8562, 0.1291, 0.9819], ["Ti", 0.5815, 0.2299, 0.1348], ["O", 0.0366, 0.831, 0.3374], ["O", 0.2705, 0.7454, 0.3249], ["O", 0.1495, 0.1931, 0.8697], ["O", 0.091, 0.3849, 0.7501], ["O", 0.5295, 0.2395, 0.9728], ["O", 0.1564, 0.7692, 0.1176], ["Nd", 0.3619, 0.1457, 0.8647], ["O", 0.8753, 0.4006, 0.334], ["O", 0.0894, 0.4095, 0.4178], ["O", 0.6731, 0.1056, 0.0932], ["O", 0.6735, 0.4188, 0.9727], ["O", 0.6829, 0.1211, 0.4907], ["Nd", 0.8426, 0.4094, 0.1299], ["Ti", 0.4687, 0.8857, 0.833], ["Nd", 0.5134, 0.0284, 0.5748], ["Ti", 0.846, 0.0421, 0.1151], ["O", 0.1059, 0.599, 0.9311], ["Nd", 0.5912, 0.4784, 0.3099], ["Ti", 0.7773, 0.4163, 0.8549], ["O", 0.0042, 0.9936, 0.0905], ["Nd", 0.6488, 0.638, 0.9921], ["O", 0.3047, 0.6828, 0.6714], ["Nd", 0.1937, 0.8283, 0.7629], ["O", 0.0236, 0.1386, 0.6761], ["O", 0.4203, 0.5746, 0.2694], ["Nd", 0.2637, 0.4502, 0.3107], ["O", 0.9248, 0.6764, 0.0511], ["O", 0.3645, 0.9633, 0.7521], ["Nd", 0.8384, 0.7353, 0.2355], ["O", 0.2061, 0.5367, 0.1235], ["O", 0.3369, 0.4711, 0.7478], ["O", 0.7541, 0.5528, 0.7891], ["O", 0.4645, 0.5498, 0.9444], ["O", 0.0103, 0.8524, 0.8373], ["O", 0.5195, 0.1631, 0.7314], ["Ti", 0.1524, 0.9338, 0.0929], ["O", 0.8991, 0.4733, 0.5592], ["O", 0.697, 0.9363, 0.3385], ["O", 0.8108, 0.761, 0.6641], ["Nd", 0.0314, 0.2389, 0.3085], ["Ti", 0.1185, 0.7071, 0.316], ["Nd", 0.7903, 0.2925, 0.5619], ["O", 0.2844, 0.2343, 0.6784], ["O", 0.7265, 0.5793, 0.1717], ["O", 0.3764, 0.1091, 0.4448], ["O", 0.6346, 0.4098, 0.5204], ["Ti", 0.4051, 0.6053, 0.7715]]}, "structure_after_r2scan": {"lattice_angstrom": [[11.536, -0.069, 0.128], [-0.069, 11.811, 0.288], [0.128, 0.288, 11.093]], "sites_fractional": [["O", 0.4444, 0.3256, 0.3893], ["Nd", 0.4186, 0.6782, 0.4828], ["Nd", 0.4598, 0.3433, 0.6105], ["Nd", 0.577, 0.9673, 0.1593], ["O", 0.2034, 0.9619, 0.9314], ["O", 0.0954, 0.6239, 0.4483], ["O", 0.2968, 0.3355, 0.9664], ["Nd", 0.1535, 0.5174, 0.622], ["Nd", 0.9979, 0.024, 0.8656], ["Ti", 0.0737, 0.6268, 0.0774], ["O", 0.2696, 0.9601, 0.1803], ["O", 0.9878, 0.586, 0.2392], ["Nd", 0.2507, 0.9367, 0.3951], ["Ti", 0.1394, 0.2276, 0.7131], ["O", 0.7765, 0.9216, 0.1387], ["O", 0.4857, 0.1517, 0.1942], ["O", 0.6003, 0.6439, 0.429], ["O", 0.389, 0.7615, 0.8762], ["Nd", 0.7111, 0.5988, 0.5845], ["O", 0.0622, 0.6747, 0.6847], ["Ti", 0.4367, 0.3945, 0.9649], ["Nd", 0.9716, 0.7719, 0.5267], ["O", 0.9096, 0.448, 0.9276], ["O", 0.5402, 0.7814, 0.1027], ["O", 0.1091, 0.078, 0.3987], ["Ti", 0.0133, 0.0435, 0.5219], ["O", 0.5026, 0.0009, 0.9409], ["Ti", 0.9539, 0.5097, 0.4162], ["O", 0.8541, 0.1226, 0.2608], ["Nd", 0.9246, 0.6624, 0.8378], ["O", 0.3306, 0.4889, 0.5224], ["O", 0.8818, 0.9532, 0.4813], ["Ti", 0.7454, 0.8639, 0.7579], ["O", 0.4807, 0.3828, 0.1286], ["O", 0.1149, 0.9073, 0.5665], ["O", 0.4003, 0.8667, 0.5074], ["O", 0.7596, 0.2979, 0.7604], ["Nd", 0.0977, 0.3609, 0.954], ["O", 0.2464, 0.2594, 0.2736], ["O", 0.8529, 0.6482, 0.4193], ["O", 0.5925, 0.899, 0.7222], ["Ti", 0.3873, 0.2053, 0.312], ["Ti", 0.7774, 0.0579, 0.4057], ["O", 0.7443, 0.786, 0.898], ["O", 0.9207, 0.1693, 0.4811], ["O", 0.0113, 0.3286, 0.1323], ["Nd", 0.3616, 0.6947, 0.1218], ["O", 0.6813, 0.317, 0.2291], ["O", 0.8076, 0.0017, 0.7728], ["Nd", 0.6745, 0.136, 0.8574], ["O", 0.53, 0.6525, 0.6851], ["O", 0.8675, 0.1331, 0.9639], ["Ti", 0.5917, 0.2611, 0.1164], ["O", 0.0326, 0.8098, 0.3116], ["O", 0.2733, 0.747, 0.327], ["O", 0.1445, 0.1814, 0.8694], ["O", 0.0792, 0.3645, 0.7355], ["O", 0.5151, 0.2567, 0.9421], ["O", 0.1544, 0.7652, 0.0952], ["Nd", 0.3603, 0.1415, 0.8632], ["O", 0.8709, 0.3934, 0.3557], ["O", 0.0906, 0.409, 0.429], ["O", 0.6779, 0.1257, 0.0746], ["O", 0.6908, 0.3855, 0.9996], ["O", 0.6911, 0.1378, 0.51], ["Nd", 0.8403, 0.4234, 0.1445], ["Ti", 0.4667, 0.8945, 0.8334], ["Nd", 0.5162, 0.0207, 0.5562], ["Ti", 0.8512, 0.058, 0.1126], ["O", 0.1123, 0.5666, 0.9395], ["Nd", 0.5875, 0.4795, 0.3177], ["Ti", 0.7731, 0.4151, 0.8621], ["O", 0.0097, 0.9972, 0.0895], ["Nd", 0.6381, 0.6444, 0.0004], ["O", 0.2943, 0.6456, 0.6988], ["Nd", 0.197, 0.8187, 0.7512], ["O", 0.0487, 0.1067, 0.6699], ["O", 0.4235, 0.5778, 0.2782], ["Nd", 0.2772, 0.445, 0.3297], ["O", 0.9259, 0.6774, 0.045], ["O", 0.3654, 0.9683, 0.7431], ["Nd", 0.8425, 0.7366, 0.2273], ["O", 0.1959, 0.5727, 0.186], ["O", 0.434, 0.4487, 0.7863], ["O", 0.7339, 0.5568, 0.8107], ["O", 0.4526, 0.5666, 0.9699], ["O", 0.0169, 0.8378, 0.8364], ["O", 0.5164, 0.1646, 0.71], ["Ti", 0.1554, 0.9273, 0.0828], ["O", 0.901, 0.4848, 0.5735], ["O", 0.6516, 0.977, 0.3629], ["O", 0.815, 0.7589, 0.6638], ["Nd", 0.0371, 0.2486, 0.3181], ["Ti", 0.1285, 0.6913, 0.3004], ["Nd", 0.7967, 0.3046, 0.5522], ["O", 0.2898, 0.2363, 0.6762], ["O", 0.7202, 0.5831, 0.1753], ["O", 0.3762, 0.0926, 0.426], ["O", 0.6366, 0.4185, 0.5275], ["Ti", 0.4196, 0.6092, 0.7897]]}, "run_times": ["r²SCAN and HSE06 on the channel's crystal in our DFT code (4 atoms): 11 s on 16 vCPUs (Intel Xeon).", "melt, quench and vibrations of the glass with PET-MAD, 6 runs (100 atoms): 1,339 to 1,452 s each on 4 vCPUs (AMD EPYC).", "r²SCAN relaxation of the glass in our DFT code, 6 runs (100 atoms): 347 to 812 s each on 16 vCPUs (AMD EPYC, Intel Xeon).", "levels of the glass in our DFT code, once with HSE06 and twice with dielectric-dependent PBE0, 6 runs (100 atoms): 278 to 523 s each on 16 vCPUs (AMD EPYC, Intel Xeon).", "melt and quench of the insulator on the channel with PET-MAD, 10 runs (285 atoms): 710 to 1,523 s each on 16 vCPUs (AMD EPYC, Intel Xeon).", "r²SCAN relaxation of the stack in our DFT code, 10 runs (375 atoms): 509 to 1,657 s each on 16 vCPUs (AMD EPYC, Intel Xeon)."]}